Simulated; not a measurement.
{"formula": "Cu2FeGeS4", "space_group": "I-4", "property": "effective masses", "method": {"name": "r²SCAN without spin–orbit coupling or phonons, as the bare bands' conductivity masses, averaged over each edge's carriers at 300 K", "program": "The DFT code and BoltzTraP2 26.3.1", "known_error": "We have no test on magnets, whose masses depend strongly on the functional."}, "notes": ["A carrier's mass is the harmonic mean over directions.", "The distance to the next band is the least at one k-point, among the states within 0.1 eV of the edge.", "The masses are averaged over magnetic domains.", "The moments are held in their order, which a real crystal may have lost at 300 K. Another order, even of nearly the same energy, can halve or double a heavy mass.", "The remaining notes are on the crystal's structure and ground state.", "r²SCAN can choose the wrong magnetic order, or give one to a crystal that really has none."], "caution": "Some of these results are doubtful; see the notes after them.", "values": {"electron_mass_mₑ": 2.8, "electron_masses_by_direction_mₑ": {"in the ab plane": 4.9, "along c": 1.5}, "electron_density_of_states_mass_mₑ": 2.9, "effective_density_of_conduction_states_at_300_K_per_cm3": 1.3e+20, "distance_to_the_next_conduction_band_of_its_spin_eV": 0.47, "hole_mass_mₑ": 2.3, "hole_masses_by_direction_mₑ": {"in the ab plane": 2.6, "along c": 1.9}, "hole_density_of_states_mass_mₑ": 5.3, "effective_density_of_valence_states_at_300_K_per_cm3": 3.1e+20, "distance_to_the_next_valence_band_of_its_spin_eV": 0.06}, "structure": {"cell": {"a": 5.264, "c": 10.653}, "sites": [["Cu", "2a", 0, 0, 0], ["Cu", "2c", 0, 0.5, 0.25], ["Fe", "2b", 0, 0, 0.5], ["Ge", "2d", 0, 0.5, 0.75], ["S", "8g", 0.2485, 0.2543, 0.6264]], "relaxed_in": "r²SCAN", "starting_structure": "a calculated one from the Alexandria database"}, "ground_state": {"method": "r²SCAN", "program": "dft", "energy_above_hull_meV_per_atom": 0, "magnetic_order": "antiferromagnetic"}, "notes_on_the_results": {"notes": ["The gap of these bands, 0.64 eV, is well under HSE06's, 1.92, but HSE06 can overstate the gaps of such compounds, so either may be the nearer.", "The magnetic cell is twice as large as the crystal's primitive cell. That folds the bands, so the next band can be the same one, brought from another wavevector.", "The remaining notes are on the crystal's structure and ground state.", "Without a U, the gap in r²SCAN of a compound with moments on an open d shell can be several times too narrow."]}, "run_times": {"this_property": ["r²SCAN single point with band energies, 6 runs (16 atoms, 140 k-points, spin-polarised): from 42 s (bands at 1 k-point) to 2.0 min (bands at 320 k-points) on 16 vCPUs (AMD EPYC), summing to 9.2 min.", "BoltzTraP2, band interpolation and Boltzmann transport (16 atoms, 12 bands, 622 irreducible k-points): 12 s on 4 vCPUs (AMD EPYC).", "Together these used 2.5 vCPU-hours."]}}